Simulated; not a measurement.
{"formula": "LiLa2Pt4Ge3", "space_group": "P-4m2", "property": "plasma frequency and Fermi velocity", "method": {"name": "r²SCAN", "program": "The DFT code and BoltzTraP2 26.3.1", "known_error": "In our tests on 28 metals, its plasma frequencies missed the measured ones by 13% in the median and were mostly too high, most of all in the magnets Fe and FeSn, at 1.7 and 2.6 times the measured."}, "notes": ["BoltzTraP2 interpolated the bands from 276 irreducible k-points. The sums over the Fermi surface are at 300 K, without spin–orbit coupling. The plasma frequency is Drude's, unscreened. All electrons are taken to have one mean free path λ, which isn't calculated. Correlations that make electrons heavier are left out."], "values": {"plasma_frequency_eV": 3.75, "rms_fermi_velocity_1e5_m_per_s": 4.68, "resistivity_times_mean_free_path_1e-16_ohm_m2": 17.5, "lowest_plasma_frequency_eV": 2.51, "highest_plasma_frequency_eV": 4.24, "resistivity_times_mean_free_path_along_best_axis_1e-16_ohm_m2": 13.9, "resistivity_times_mean_free_path_along_worst_axis_1e-16_ohm_m2": 36.2}, "structure": {"cell": {"a": 4.33, "c": 10.213}, "sites": [["Li", "1a", 0, 0, 0], ["La", "2g", 0, 0.5, 0.2456], ["Pt", "1c", 0.5, 0.5, 0.5], ["Pt", "1d", 0, 0, 0.5], ["Pt", "2g", 0, 0.5, 0.872], ["Ge", "1b", 0.5, 0.5, 0], ["Ge", "2g", 0, 0.5, 0.631]], "relaxed_in": "r²SCAN", "starting_structure": "a calculated one from the Alexandria database"}, "ground_state": {"method": "r²SCAN", "program": "dft", "energy_above_hull_meV_per_atom": 0, "magnetic_order": "none"}, "notes_on_the_results": {"notes": ["The plasma frequency is 4.24 eV in the ab plane and 2.51 along c, with a root mean square of 3.75. On their own k-mesh, these sums have 0.47 states per eV and atom at the Fermi level.", "The resistivity times λ is 13.9 × 10⁻¹⁶ Ω m² in the ab plane and 36.2 along c, with a harmonic mean of 17.5."]}, "run_times": {"this_property": ["r²SCAN single point with band energies (10 atoms, 256 k-points, bands at 50 k-points): 44 s on 4 vCPUs (Intel Xeon).", "r²SCAN single point with band energies, 4 runs (10 atoms, 256 k-points): from 20 s (bands at 126 k-points) to 49 s (bands at 320 k-points) on 16 vCPUs (Intel Xeon), summing to 2.4 min.", "BoltzTraP2, band interpolation and Boltzmann transport, 3 runs (10 atoms, 7 bands): from 3 s (50 irreducible k-points) to 3 s (276 irreducible k-points) on 4 vCPUs (AMD EPYC), summing to 9 s.", "Together these used 42 vCPU-minutes."]}}